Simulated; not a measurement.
{"formula": "AgSbO3", "space_group": "Fd-3m", "property": "spin–orbit splittings at the band edges", "method": {"name": "r²SCAN with spin–orbit coupling", "program": "dft", "known_error": "In our tests on 11 semiconductors with no atom heavier than tellurium, r²SCAN's split-off energies were typically 5% under the measured ones (in Carrier and Wei, arXiv:cond-mat/0403409), while its gaps are usually too narrow, and its spin splittings have had only one test against measurement (Sakano et al., arXiv:1205.3005)."}, "notes": ["The bands, and so the gap, were made self-consistent with spin–orbit coupling, with no atom moved.", "The crystal has an inversion, which with time reversal keeps every level twofold, so no band's spins are split.", "The remaining notes are on the crystal's structure and ground state.", "r²SCAN puts Cu's and Ag's filled d levels too high, so such a compound's gap is typically 0.8 to 1.5 eV too narrow, and can close.", "With spin–orbit coupling a gap in r²SCAN is usually too narrow, so it needn't be nearer the real one than the gap without."], "caution": "Some of these results are doubtful; see the notes after them.", "structure": {"origin_choice": 2, "cell": {"a": 10.285}, "sites": [["Ag", "16c", 0, 0, 0], ["Sb", "16d", 0.5, 0.5, 0.5], ["O", "48f", 0.4257, 0.125, 0.125]], "relaxed_in": "r²SCAN", "starting_structure": "a measured one from the Crystallography Open Database"}, "values": {"r²SCAN_gap_without_the_coupling_eV": 0.95, "r²SCAN_gap_with_the_coupling_eV": 0.82, "valence_top_at": "Γ", "conduction_bottom_at": "Γ", "valence_spin_splitting_meV": 0, "valence_spin_splitting_coefficient_α_eV_Å": 0, "conduction_spin_splitting_meV": 0, "conduction_spin_splitting_coefficient_α_eV_Å": 0}, "measured": ["Measured: band gap 2.3 eV (powder, spectroscopic ellipsometry)."], "ground_state": {"method": "r²SCAN", "program": "dft", "energy_above_hull_meV_per_atom": 0, "magnetic_order": "none"}, "notes_on_the_results": {"notes": ["Without the coupling, the valence edge at Γ is a threefold level. With it, the second pair of levels there lies 67 meV lower than the first, and the third 67 meV lower. The closest fit to one threefold level has a split-off energy of 67 meV, with the reverse of the coupling's sign in p orbitals. That doesn't count as a value, since without the coupling another level lies only 98 meV beyond it, and may be among those pairs.", "Without the coupling, the conduction edge isn't a threefold level that lies clear of the other bands, so it gets no split-off energy."]}, "run_times": {"this_property": ["r²SCAN+SOC single point with band energies (20 atoms, 4×4×4 k-mesh, with a search for the band edges over many further k-points): 10 s on 16 vCPUs (AMD EPYC)."]}}